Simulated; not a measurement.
{"series": "XPS shifts: split H₂ molecules in amorphous In–Ga–Zn oxide (In:Ga:Zn = 2:1:3)", "what_changes": "the site", "about": "These values are gathered from the members' own records, and the series may have further members that aren't given here. A pair of members is compared in the methods that have both. The methods disagree on it if two put it in opposite orders, each by more than any stated margin, and it's otherwise too close to tell if one is within that margin. Signs are counted likewise. A percentage is null where the mean size is within the margin. Agreement between methods doesn't show that they're right.", "quantities": [{"quantity": "the change from the perfect film in the mean initial-state shift of the O other than a hydroxyl's within 4 Å of the defect at charge 0, in eV", "methods_and_checks": ["Plane-wave PAW DFT in VASP 6.6.1, with the potentials In_d, Ga_d_GW, Zn, O and H, at 450 eV, in a periodic amorphous cell of about 72 metal atoms, made self-consistent at the one k-point (¼, ¼, ¼). Each run begins with a rough one in PBEsol, which in a charged cell gives a BRMIX warning, as it starts from neutral atoms. Every run is a single point at a structure that r²SCAN relaxed in our DFT code, in a cell that a learned potential had quenched. A defect's structure is a minimum from a search about one site. It needn't be the lowest there, nor its charge the stable one. The cell has one defect for about 100 O, and a uniform background cancels any charge. Its O are matched to the perfect film's by the least movement, which also names any vacant site, and a distance from the defect is from the nearest of that site and its H. r²SCAN and LAK are meta-GGAs, and HSE06 is a screened hybrid. A shift is a core electron's binding energy, as XPS sees it, less its element's mean in the perfect cell. An initial-state shift has no hole, and is that of the depth of r²SCAN's 1s level, for the metals too. A shift with the hole comes from the cost in total energy of taking an electron from one atom's O 1s, In 3d, Ga 2p or Zn 2p shell and out of the cell, while the valence electrons relax, without spin, and the atoms and the other core electrons are held. That cost less the 1s level's depth is set against its mean over eight O, or two atoms of that metal, drawn at random from the perfect cell, and the difference is added to the initial-state shift. A defect's cell is aligned with the perfect one on the levels of the half of the atoms that lie furthest from the defect. The atoms described are any hydroxyl's O, the nearest metal to any H on metal and, where electrons are trapped, the nearby metal or pair of metals whose spheres gain most s electrons in r²SCAN. Beside an H, those must also match the metals that hold the electrons in our DFT code. If that leaves no O or no metal, the most changed one is added, which is that within 4 Å whose 1s level the defect moves most, up or down. In, Ga and Zn count as bonded to O within 2.65, 2.35 and 2.5 Å, and to H within 2.45, 2.2 and 2.25, and H to O within 1.3. An initial-state shift can have the wrong sign beside a defect: in our first 450 or so defects, r²SCAN's hole added 0.4 to 1.0 eV at a hydroxyl, and took 0.3 to 1.0 eV from a metal with trapped electrons, 0.2 ± 0.1 from a hydride's metal and 0.1 ± 0.2 from an O beside a vacancy. Beside a charged defect that was alone, with no free carriers, the shifts would be roughly 0.2 eV higher for each positive charge and lower for each negative one, which can be 100% of them, and that isn't added. The few drawn atoms leave the zero of the shifts with a hole unsure by about 0.04 eV, or 8% of a shift of 0.5 eV. In five defects' cells, a cutoff of 600 eV or four k-points moved r²SCAN's shifts by at most 0.01 eV, or 2% of their mean size. Between gases, such shifts were within about 5% of those of PySCF with all electrons, though each metal had only two or three gases. No larger cell was tried, and no second code has repeated a film. Against hydroxyls' measured O 1s shifts in eight crystalline hydroxides and oxyhydroxides, r²SCAN's were 14% (0.16 eV) off on average, mostly too small, which passes our bar of 25%. LAK's and HSE06's were 12% off. In amorphous InGaZnO₄, ZnGa₂O₄ and ZnAl₂O₄, seven separations of O 1s from a metal's line, less the same in that metal's own oxide, were 92% (0.23 eV) off in r²SCAN, which misses that bar, though the sources themselves scatter by 0.1 to 0.3 eV. The shifts of metal–metal bonds in GaSe and InSe had the right sign and were 33% too small, but are too few for a test. No shift at a vacancy or a hydride was checked."], "members": [{"member": "cell 1, site 151", "note": "Its form lies over another that a wider search found at its site.", "r²SCAN": -0.02}, {"member": "cell 1, site 151, from a later search", "r²SCAN": 0.0}]}, {"quantity": "the change from the perfect film in the number of the cell's O other than a hydroxyl's with an initial-state shift of over +0.8 eV at charge 0", "methods_and_checks": ["Plane-wave PAW DFT in VASP 6.6.1, with the potentials In_d, Ga_d_GW, Zn, O and H, at 450 eV, in a periodic amorphous cell of about 72 metal atoms, made self-consistent at the one k-point (¼, ¼, ¼). Each run begins with a rough one in PBEsol, which in a charged cell gives a BRMIX warning, as it starts from neutral atoms. Every run is a single point at a structure that r²SCAN relaxed in our DFT code, in a cell that a learned potential had quenched. A defect's structure is a minimum from a search about one site. It needn't be the lowest there, nor its charge the stable one. The cell has one defect for about 100 O, and a uniform background cancels any charge. Its O are matched to the perfect film's by the least movement, which also names any vacant site, and a distance from the defect is from the nearest of that site and its H. r²SCAN and LAK are meta-GGAs, and HSE06 is a screened hybrid. A shift is a core electron's binding energy, as XPS sees it, less its element's mean in the perfect cell. An initial-state shift has no hole, and is that of the depth of r²SCAN's 1s level, for the metals too. A shift with the hole comes from the cost in total energy of taking an electron from one atom's O 1s, In 3d, Ga 2p or Zn 2p shell and out of the cell, while the valence electrons relax, without spin, and the atoms and the other core electrons are held. That cost less the 1s level's depth is set against its mean over eight O, or two atoms of that metal, drawn at random from the perfect cell, and the difference is added to the initial-state shift. A defect's cell is aligned with the perfect one on the levels of the half of the atoms that lie furthest from the defect. The atoms described are any hydroxyl's O, the nearest metal to any H on metal and, where electrons are trapped, the nearby metal or pair of metals whose spheres gain most s electrons in r²SCAN. Beside an H, those must also match the metals that hold the electrons in our DFT code. If that leaves no O or no metal, the most changed one is added, which is that within 4 Å whose 1s level the defect moves most, up or down. In, Ga and Zn count as bonded to O within 2.65, 2.35 and 2.5 Å, and to H within 2.45, 2.2 and 2.25, and H to O within 1.3. An initial-state shift can have the wrong sign beside a defect: in our first 450 or so defects, r²SCAN's hole added 0.4 to 1.0 eV at a hydroxyl, and took 0.3 to 1.0 eV from a metal with trapped electrons, 0.2 ± 0.1 from a hydride's metal and 0.1 ± 0.2 from an O beside a vacancy. Beside a charged defect that was alone, with no free carriers, the shifts would be roughly 0.2 eV higher for each positive charge and lower for each negative one, which can be 100% of them, and that isn't added. The few drawn atoms leave the zero of the shifts with a hole unsure by about 0.04 eV, or 8% of a shift of 0.5 eV. In five defects' cells, a cutoff of 600 eV or four k-points moved r²SCAN's shifts by at most 0.01 eV, or 2% of their mean size. Between gases, such shifts were within about 5% of those of PySCF with all electrons, though each metal had only two or three gases. No larger cell was tried, and no second code has repeated a film. Against hydroxyls' measured O 1s shifts in eight crystalline hydroxides and oxyhydroxides, r²SCAN's were 14% (0.16 eV) off on average, mostly too small, which passes our bar of 25%. LAK's and HSE06's were 12% off. In amorphous InGaZnO₄, ZnGa₂O₄ and ZnAl₂O₄, seven separations of O 1s from a metal's line, less the same in that metal's own oxide, were 92% (0.23 eV) off in r²SCAN, which misses that bar, though the sources themselves scatter by 0.1 to 0.3 eV. The shifts of metal–metal bonds in GaSe and InSe had the right sign and were 33% too small, but are too few for a test. No shift at a vacancy or a hydride was checked."], "members": [{"member": "cell 1, site 151", "note": "Its form lies over another that a wider search found at its site.", "r²SCAN": 0.0}, {"member": "cell 1, site 151, from a later search", "r²SCAN": 0.0}]}, {"quantity": "the O 1s shift of a hydroxyl's O at charge 0, with the hole, in eV", "methods_and_checks": ["Plane-wave PAW DFT in VASP 6.6.1, with the potentials In_d, Ga_d_GW, Zn, O and H, at 450 eV, in a periodic amorphous cell of about 72 metal atoms, made self-consistent at the one k-point (¼, ¼, ¼). Each run begins with a rough one in PBEsol, which in a charged cell gives a BRMIX warning, as it starts from neutral atoms. Every run is a single point at a structure that r²SCAN relaxed in our DFT code, in a cell that a learned potential had quenched. A defect's structure is a minimum from a search about one site. It needn't be the lowest there, nor its charge the stable one. The cell has one defect for about 100 O, and a uniform background cancels any charge. Its O are matched to the perfect film's by the least movement, which also names any vacant site, and a distance from the defect is from the nearest of that site and its H. r²SCAN and LAK are meta-GGAs, and HSE06 is a screened hybrid. A shift is a core electron's binding energy, as XPS sees it, less its element's mean in the perfect cell. An initial-state shift has no hole, and is that of the depth of r²SCAN's 1s level, for the metals too. A shift with the hole comes from the cost in total energy of taking an electron from one atom's O 1s, In 3d, Ga 2p or Zn 2p shell and out of the cell, while the valence electrons relax, without spin, and the atoms and the other core electrons are held. That cost less the 1s level's depth is set against its mean over eight O, or two atoms of that metal, drawn at random from the perfect cell, and the difference is added to the initial-state shift. A defect's cell is aligned with the perfect one on the levels of the half of the atoms that lie furthest from the defect. The atoms described are any hydroxyl's O, the nearest metal to any H on metal and, where electrons are trapped, the nearby metal or pair of metals whose spheres gain most s electrons in r²SCAN. Beside an H, those must also match the metals that hold the electrons in our DFT code. If that leaves no O or no metal, the most changed one is added, which is that within 4 Å whose 1s level the defect moves most, up or down. In, Ga and Zn count as bonded to O within 2.65, 2.35 and 2.5 Å, and to H within 2.45, 2.2 and 2.25, and H to O within 1.3. An initial-state shift can have the wrong sign beside a defect: in our first 450 or so defects, r²SCAN's hole added 0.4 to 1.0 eV at a hydroxyl, and took 0.3 to 1.0 eV from a metal with trapped electrons, 0.2 ± 0.1 from a hydride's metal and 0.1 ± 0.2 from an O beside a vacancy. Beside a charged defect that was alone, with no free carriers, the shifts would be roughly 0.2 eV higher for each positive charge and lower for each negative one, which can be 100% of them, and that isn't added. The few drawn atoms leave the zero of the shifts with a hole unsure by about 0.04 eV, or 8% of a shift of 0.5 eV. In five defects' cells, a cutoff of 600 eV or four k-points moved r²SCAN's shifts by at most 0.01 eV, or 2% of their mean size. Between gases, such shifts were within about 5% of those of PySCF with all electrons, though each metal had only two or three gases. No larger cell was tried, and no second code has repeated a film. Against hydroxyls' measured O 1s shifts in eight crystalline hydroxides and oxyhydroxides, r²SCAN's were 14% (0.16 eV) off on average, mostly too small, which passes our bar of 25%. LAK's and HSE06's were 12% off. In amorphous InGaZnO₄, ZnGa₂O₄ and ZnAl₂O₄, seven separations of O 1s from a metal's line, less the same in that metal's own oxide, were 92% (0.23 eV) off in r²SCAN, which misses that bar, though the sources themselves scatter by 0.1 to 0.3 eV. The shifts of metal–metal bonds in GaSe and InSe had the right sign and were 33% too small, but are too few for a test. No shift at a vacancy or a hydride was checked."], "members": [{"member": "cell 1, site 151, O 115 (In2Zn)", "note": "Its form lies over another that a wider search found at its site.", "r²SCAN": 1.51, "LAK": 1.65, "HSE06": 1.54}, {"member": "cell 1, site 151, from a later search, O 115 (In2Zn)", "r²SCAN": 1.52, "LAK": 1.67, "HSE06": 1.55}], "agreement": {"margin": 0.05, "all methods": {"on_each_member's_sign": {"agree": 2, "disagree": 0}, "on_each_pair's_order": {"agree": 0, "disagree": 0, "too_close_to_tell": 1}}, "LAK against r²SCAN": {"on_each_member's_sign": {"agree": 2, "disagree": 0}, "on_each_pair's_order": {"agree": 0, "disagree": 0, "too_close_to_tell": 1}, "mean_difference": 0.145, "mean_absolute_difference_as_percent_of_the_mean_size": 9.6, "mean_absolute_difference_in_changes_between_members_as_percent_of_their_mean_size": null}, "HSE06 against r²SCAN": {"on_each_member's_sign": {"agree": 2, "disagree": 0}, "on_each_pair's_order": {"agree": 0, "disagree": 0, "too_close_to_tell": 1}, "mean_difference": 0.03, "mean_absolute_difference_as_percent_of_the_mean_size": 2.0, "mean_absolute_difference_in_changes_between_members_as_percent_of_their_mean_size": null}}}, {"quantity": "the Zn 2p shift of the nearest metal to an H on metal at charge 0, with the hole, in eV", "methods_and_checks": ["Plane-wave PAW DFT in VASP 6.6.1, with the potentials In_d, Ga_d_GW, Zn, O and H, at 450 eV, in a periodic amorphous cell of about 72 metal atoms, made self-consistent at the one k-point (¼, ¼, ¼). Each run begins with a rough one in PBEsol, which in a charged cell gives a BRMIX warning, as it starts from neutral atoms. Every run is a single point at a structure that r²SCAN relaxed in our DFT code, in a cell that a learned potential had quenched. A defect's structure is a minimum from a search about one site. It needn't be the lowest there, nor its charge the stable one. The cell has one defect for about 100 O, and a uniform background cancels any charge. Its O are matched to the perfect film's by the least movement, which also names any vacant site, and a distance from the defect is from the nearest of that site and its H. r²SCAN and LAK are meta-GGAs, and HSE06 is a screened hybrid. A shift is a core electron's binding energy, as XPS sees it, less its element's mean in the perfect cell. An initial-state shift has no hole, and is that of the depth of r²SCAN's 1s level, for the metals too. A shift with the hole comes from the cost in total energy of taking an electron from one atom's O 1s, In 3d, Ga 2p or Zn 2p shell and out of the cell, while the valence electrons relax, without spin, and the atoms and the other core electrons are held. That cost less the 1s level's depth is set against its mean over eight O, or two atoms of that metal, drawn at random from the perfect cell, and the difference is added to the initial-state shift. A defect's cell is aligned with the perfect one on the levels of the half of the atoms that lie furthest from the defect. The atoms described are any hydroxyl's O, the nearest metal to any H on metal and, where electrons are trapped, the nearby metal or pair of metals whose spheres gain most s electrons in r²SCAN. Beside an H, those must also match the metals that hold the electrons in our DFT code. If that leaves no O or no metal, the most changed one is added, which is that within 4 Å whose 1s level the defect moves most, up or down. In, Ga and Zn count as bonded to O within 2.65, 2.35 and 2.5 Å, and to H within 2.45, 2.2 and 2.25, and H to O within 1.3. An initial-state shift can have the wrong sign beside a defect: in our first 450 or so defects, r²SCAN's hole added 0.4 to 1.0 eV at a hydroxyl, and took 0.3 to 1.0 eV from a metal with trapped electrons, 0.2 ± 0.1 from a hydride's metal and 0.1 ± 0.2 from an O beside a vacancy. Beside a charged defect that was alone, with no free carriers, the shifts would be roughly 0.2 eV higher for each positive charge and lower for each negative one, which can be 100% of them, and that isn't added. The few drawn atoms leave the zero of the shifts with a hole unsure by about 0.04 eV, or 8% of a shift of 0.5 eV. In five defects' cells, a cutoff of 600 eV or four k-points moved r²SCAN's shifts by at most 0.01 eV, or 2% of their mean size. Between gases, such shifts were within about 5% of those of PySCF with all electrons, though each metal had only two or three gases. No larger cell was tried, and no second code has repeated a film. Against hydroxyls' measured O 1s shifts in eight crystalline hydroxides and oxyhydroxides, r²SCAN's were 14% (0.16 eV) off on average, mostly too small, which passes our bar of 25%. LAK's and HSE06's were 12% off. In amorphous InGaZnO₄, ZnGa₂O₄ and ZnAl₂O₄, seven separations of O 1s from a metal's line, less the same in that metal's own oxide, were 92% (0.23 eV) off in r²SCAN, which misses that bar, though the sources themselves scatter by 0.1 to 0.3 eV. The shifts of metal–metal bonds in GaSe and InSe had the right sign and were 33% too small, but are too few for a test. No shift at a vacancy or a hydride was checked."], "members": [{"member": "cell 1, site 151, Zn 49 (4 O and 1 H)", "note": "Its form lies over another that a wider search found at its site.", "r²SCAN": 0.12, "LAK": 0.11, "HSE06": 0.1}, {"member": "cell 1, site 151, from a later search, Zn 49 (3 O and 1 H)", "r²SCAN": 0.17, "LAK": 0.15, "HSE06": 0.15}], "agreement": {"margin": 0.05, "all methods": {"on_each_member's_sign": {"agree": 2, "disagree": 0}, "on_each_pair's_order": {"agree": 0, "disagree": 0, "too_close_to_tell": 1}}, "LAK against r²SCAN": {"on_each_member's_sign": {"agree": 2, "disagree": 0}, "on_each_pair's_order": {"agree": 0, "disagree": 0, "too_close_to_tell": 1}, "mean_difference": -0.015, "mean_absolute_difference_as_percent_of_the_mean_size": 10.3, "mean_absolute_difference_in_changes_between_members_as_percent_of_their_mean_size": 20.0}, "HSE06 against r²SCAN": {"on_each_member's_sign": {"agree": 2, "disagree": 0}, "on_each_pair's_order": {"agree": 0, "disagree": 0, "too_close_to_tell": 1}, "mean_difference": -0.02, "mean_absolute_difference_as_percent_of_the_mean_size": 13.8, "mean_absolute_difference_in_changes_between_members_as_percent_of_their_mean_size": 0.0}}}]}